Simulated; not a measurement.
{"formula": "PbMnIn2Br6", "space_group": "P2_1/c", "property": "altermagnetism and spin splitting", "method": {"name": "r²SCAN+U+rVV10 (U = 1.7 eV on Mn)", "program": "dft", "known_error": "Its classing of a given order agreed with a second analysis for all 137 antiferromagnets in our tests, so it is as sure as the calculated order and structure."}, "notes": ["In the calculated order, spins are opposed in all of the Mn–Mn pairs at 7.17 Å and in none at 7.59 Å. The real crystal's pattern can be another.", "The values leave out spin–orbit coupling.", "The remaining notes are on the crystal's structure and ground state.", "In our tests on five chlorides and bromides, the gap in r²SCAN with a U was up to 1.5 eV too narrow.", "With spin–orbit coupling a gap in r²SCAN+U+rVV10 is usually too narrow, so it needn't be nearer the real one than the gap without.", "r²SCAN+U+rVV10 can choose the wrong magnetic order, or give one to a crystal that really has none."], "caution": "The crystal's structure or ground state is in some doubt; see the notes after the results.", "values": {"is_altermagnet": false, "largest_spin_moment_within_a_sphere_μB": 4.55, "best_other_order_less_best_altermagnet_meV_per_magnetic_atom": -1.4}, "structure": {"cell": {"a": 7.171, "b": 8.071, "c": 12.866, "beta": 122.57}, "sites": [["Pb", "2a", 0, 0, 0], ["Mn", "2d", 0.5, 0, 0.5], ["In", "4e", 0.2088, 0.0929, 0.7483], ["Br", "4e", 0.1378, 0.1678, 0.4546], ["Br", "4e", 0.2921, 0.7049, 0.4478], ["Br", "4e", 0.3806, 0.0275, 0.2633]], "relaxed_in": "r²SCAN+U+rVV10 (U = 1.7 eV on Mn)", "starting_structure": "a calculated one from the Alexandria database"}, "ground_state": {"method": "r²SCAN+U+rVV10", "program": "dft", "energy_above_hull_meV_per_atom": 40, "magnetic_order": "antiferromagnetic"}, "notes_on_the_results": {"notes": ["It isn't an altermagnet, since a translation takes one spin's atoms to the other's, which makes the two spins' bands the same at every k-point. Of the orders that were searched, the best altermagnet lies 1.4 meV per Mn higher. That compares the best order of each sort on the structure and k-points of the search's rougher runs, and so leaves out what each gains by relaxing.", "The remaining notes are on the crystal's structure and ground state.", "The spins lie 7.2 Å or more apart and hardly couple, so they would be paramagnetic at all but the lowest temperatures.", "The ground state's band edges weren't searched for again with spin–orbit coupling, so its gap with that may be too wide."]}}